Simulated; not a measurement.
{"material": "GaTa4Se8", "space_group": "F-43m (216)", "method": "Plane-wave PAW DFT in our DFT code, on a perfect, fully ordered crystal, which may really be disordered, or stable only at another pressure or temperature. The main method, r²SCAN, relaxed it at 0 K within its space group, and searched its primitive cell for a lower electronic or magnetic state. Its Fermi surface is in r²SCAN, PBEsol, LAK (the meta-GGA of Lebeda, Aschebrock and Kümmel), HSE06 and r²SCAN with spin–orbit coupling, all from that structure and any moments, with no further search. Spin–orbit coupling is left out unless it's named. The interpolated bands were cut into sheets at a row of energies, for a thermal mean at 295 K, and Chambers's formula was summed over the electrons' semiclassical orbits on them, without magnetic breakdown. Except in any section on phonons, the scattering isn't calculated. Every state is assumed to have either the same mean free path λ or the same relaxation time, whose size then cancels from the weak-field Hall coefficient.", "definitions": "The Hall tensor R is that of E = (R B) × J, and is negative for electrons. Its mean is a third of its trace. The Hall density is 1/|eR|, from that mean, and counts the carriers only for a single round pocket. ρλ is the resistivity times an equal path, and its mean is that of the mean conductivity. The Hall mobility is the size of the mean R over the mean resistivity, so in an anisotropic metal it mixes directions. It's left out where the anisotropy is extreme, or puts it above the mobility for every choice of axes. The ballistic conductance is per area of the named plane. x lies along a, y in the plane of a and b, and z at right angles to both.", "tests": "Our tests, as shares of a Hall tensor's largest component (or of 0.5e-10 m³/C, if that is more), for assumed scattering: in the main method, finer meshes and sheets moved about 4,000 metals' tensors at 0 K by a median 0.3%, about one in 100 by over 10%, and the worst by 56%. Our own sum over the triangles stands in for the orbits where the usual sheets failed, where ρλ differs over tenfold between directions, or where the tensors at 0 and 295 K lie very far apart. In PBEsol, VASP with BoltzTraP2 repeated 131 cells of up to 8 atoms within a median 2.5% for equal paths and 5% for equal times, though a tenth were over about 20% off, and the worst 73%. The finer settings moved the mean transverse magnetoresistance at 100 T nm by a median 0.3% of itself and up to 20%, where it's over 0.001%. HSE06's k-mesh is twice as coarse as the others', and neither it nor the phonons' meshes were tested.", "lab_check": "Our Hall coefficients missed their lab check, which was fixed beforehand for equal paths. In 15 nonmagnetic compounds at room temperature, two of them silicides and none an aluminide, the main method's differed from the measured ones by a median 59%, with one sign wrong, and 5 of 14 elements' signs were wrong too. For equal times the compounds' differed by 57%, with no sign wrong. With the phonons' own scattering they differed by 39%, with no sign wrong, in the 14 that gave a value. Most of the measurements are of films or were read off figures, and three doubtful ones were left out. Other studies of three of our worst misses, which we looked for only afterwards, differ from those used by up to tenfold and lie nearer to ours, so these figures may overstate our errors up to twofold.", "doubts": ["Some of these results are doubtful; see the notes after them."], "with_the_phonons'_scattering": "Its phonons weren't calculated, so its stability is unchecked too.", "Hall_coefficient_at_295_K_for_assumed_scattering_1e-10_m3_C": {"r²SCAN": {"equal_mean_free_paths": -11.2, "equal_relaxation_times": -19.9}, "PBEsol": {"equal_mean_free_paths": -11.2, "equal_relaxation_times": -20.5}, "LAK": {"equal_mean_free_paths": -11.8, "equal_relaxation_times": -19.9}, "HSE06": {"equal_mean_free_paths": -11.3, "equal_relaxation_times": -20.1}, "r²SCAN with spin–orbit coupling": {"equal_mean_free_paths": -16.3, "equal_relaxation_times": -34.1}}, "its_mean_for_equal_paths": {"sign": "All 5 methods with a value have it negative, though they share that assumption.", "range_across_methods_1e-10_m3_C": 5.1, "as_percent_of_their_mean_size": 41.0}, "from_that_mean": {"r²SCAN": {"sign": "as of electrons", "Hall_density_1e22_per_cm3": 0.557, "Hall_density_per_atom": 0.122, "Hall_mobility_for_each_nm_of_path_cm2_V_s": 2.33}, "PBEsol": {"sign": "as of electrons", "Hall_density_1e22_per_cm3": 0.556, "Hall_density_per_atom": 0.122, "Hall_mobility_for_each_nm_of_path_cm2_V_s": 2.31}, "LAK": {"sign": "as of electrons", "Hall_density_1e22_per_cm3": 0.53, "Hall_density_per_atom": 0.116, "Hall_mobility_for_each_nm_of_path_cm2_V_s": 2.48}, "HSE06": {"sign": "as of electrons", "Hall_density_1e22_per_cm3": 0.552, "Hall_density_per_atom": 0.121, "Hall_mobility_for_each_nm_of_path_cm2_V_s": 2.4}, "r²SCAN with spin–orbit coupling": {"sign": "as of electrons", "Hall_density_1e22_per_cm3": 0.383, "Hall_density_per_atom": 0.0839, "Hall_mobility_for_each_nm_of_path_cm2_V_s": 2.71}}, "by_band_in_r²SCAN_for_equal_paths": {"about": "The bands near the Fermi level, upwards in energy, but for those with next to no part. Two that a screw axis sticks together on a face of the zone count as one.", "bands": [{"percent_of_the_conductivity": 99.2, "part_of_the_mean_Hall_coefficient_1e-10_m3_C": -10.8}, {"percent_of_the_conductivity": 0.6, "part_of_the_mean_Hall_coefficient_1e-10_m3_C": -0.294}, {"percent_of_the_conductivity": 0.2, "part_of_the_mean_Hall_coefficient_1e-10_m3_C": -0.142}]}, "magnetoresistance": {"about": "The rise of the resistivity in a field, in % and to no finer than 0.001, for equal paths. It depends only on the field times the path. A mean is over fields and currents along x, y and z. These values have no lab check.", "transverse_mean": {"r²SCAN": {"100 T nm": 0.9, "1000 T nm": 32.0}, "PBEsol": {"100 T nm": 0.9, "1000 T nm": 33.0}, "LAK": {"100 T nm": 0.86, "1000 T nm": 30.0}, "HSE06": {"100 T nm": 0.88, "1000 T nm": 29.0}, "r²SCAN with spin–orbit coupling": {"100 T nm": 0.91, "1000 T nm": 32.0}}, "longitudinal_mean": {"r²SCAN": {"100 T nm": 0.2, "1000 T nm": 3.0}, "PBEsol": {"100 T nm": 0.22, "1000 T nm": 4.1}, "LAK": {"100 T nm": 0.2, "1000 T nm": 3.0}, "HSE06": {"100 T nm": 0.17, "1000 T nm": 3.0}, "r²SCAN with spin–orbit coupling": {"100 T nm": 0.32, "1000 T nm": 5.6}}}, "Fermi_surface": {"r²SCAN": {"rho_lambda_1e-16_ohm_m2": 48.1, "mean_speed_1e5_m_s": 1.59, "ballistic_conductance_1e15_S_m2": {"(001)": 0.163, "(110)": 0.154, "(111)": 0.149}}, "PBEsol": {"rho_lambda_1e-16_ohm_m2": 48.6, "mean_speed_1e5_m_s": 1.59, "ballistic_conductance_1e15_S_m2": {"(001)": 0.161, "(110)": 0.153, "(111)": 0.147}}, "LAK": {"rho_lambda_1e-16_ohm_m2": 47.5, "mean_speed_1e5_m_s": 1.6, "ballistic_conductance_1e15_S_m2": {"(001)": 0.165, "(110)": 0.156, "(111)": 0.151}}, "HSE06": {"rho_lambda_1e-16_ohm_m2": 47.0, "mean_speed_1e5_m_s": 1.89, "ballistic_conductance_1e15_S_m2": {"(001)": 0.166, "(110)": 0.158, "(111)": 0.152}}, "r²SCAN with spin–orbit coupling": {"rho_lambda_1e-16_ohm_m2": 60.1, "mean_speed_1e5_m_s": 1.39, "ballistic_conductance_1e15_S_m2": {"(001)": 0.123, "(110)": 0.126, "(111)": 0.124}}}, "at_0_K": {"Hall_coefficient_1e-10_m3_C": {"r²SCAN": {"equal_mean_free_paths": -8.71, "equal_relaxation_times": -16.7}, "PBEsol": {"equal_mean_free_paths": -8.5, "equal_relaxation_times": -17.2}, "LAK": {"equal_mean_free_paths": -9.06, "equal_relaxation_times": -16.7}, "HSE06": {"equal_mean_free_paths": -9.01, "equal_relaxation_times": -17.4}, "r²SCAN with spin–orbit coupling": {"equal_mean_free_paths": -11.2, "equal_relaxation_times": -32.1}}, "largest_change_of_a_component_with_finer_meshes_and_sheets_in_r²SCAN": {"equal_mean_free_paths": {"1e-10_m3_C": 0.028, "percent_of_the_largest_component": 0.3}, "equal_relaxation_times": {"1e-10_m3_C": 0.005, "percent_of_the_largest_component": 0.0}}}, "copper_calculated_likewise": {"Hall_coefficient_at_295_K_1e-10_m3_C": {"with_the_phonons'_scattering": {"r²SCAN": -0.399, "PBEsol": -0.389, "RPBE": -0.477}, "equal_mean_free_paths": {"r²SCAN": -0.357, "PBEsol": -0.358, "LAK": -0.35, "HSE06": -0.375}, "equal_relaxation_times": {"r²SCAN": -0.452, "PBEsol": -0.453, "LAK": -0.444, "HSE06": -0.472}}, "transverse_magnetoresistance_at_100_T_nm_percent": {"r²SCAN": 0.027, "PBEsol": 0.027, "LAK": 0.027, "HSE06": 0.028}}, "structure_in_r²SCAN": {"conventional_cell": {"lengths_A": [10.4446, 10.4446, 10.4446], "angles_deg": [90.0, 90.0, 90.0]}, "primitive_vectors_A": [[0.0, 5.2223, 5.2223], [5.2223, 0.0, 5.2223], [5.2223, 5.2223, 0.0]], "fractional_sites": [["Ga", 0.0, 0.0, 0.0], ["Ta", 0.398, 0.398, 0.398], ["Ta", 0.398, 0.398, 0.8061], ["Ta", 0.398, 0.8061, 0.398], ["Ta", 0.8061, 0.398, 0.398], ["Se", 0.1348, 0.1348, 0.1348], ["Se", 0.1348, 0.1348, 0.5956], ["Se", 0.1348, 0.5956, 0.1348], ["Se", 0.5956, 0.1348, 0.1348], ["Se", 0.6352, 0.6352, 0.6352], ["Se", 0.6352, 0.6352, 0.0944], ["Se", 0.6352, 0.0944, 0.6352], ["Se", 0.0944, 0.6352, 0.6352]]}, "notes_on_the_results": {"doubts": ["In HSE06 the program warned of a possible lower state, with a gap or unpaired spins, though true metals can get that warning too. None was searched for."]}, "run_times": ["r²SCAN relaxation of the crystal, with a search for lower electronic states, in our DFT code (13 atoms): 92 s on 32 vCPUs (AMD EPYC).", "r²SCAN Fermi sheets at 295 K, with their orbits in a magnetic field, in our DFT code (13 atoms): 52 s on 16 vCPUs (AMD EPYC).", "r²SCAN Fermi sheets at 0 K, with their orbits in a magnetic field, in our DFT code, 2 runs (13 atoms): 13 to 34 s each on 16 vCPUs (AMD EPYC).", "PBEsol Fermi sheets at 295 K, with their orbits in a magnetic field, in our DFT code (13 atoms): 64 s on 16 vCPUs (AMD EPYC 9755).", "PBEsol Fermi sheets at 0 K, with their orbits in a magnetic field, in our DFT code (13 atoms): 24 s on 16 vCPUs (Intel Xeon).", "LAK Fermi sheets at 295 K, with their orbits in a magnetic field, in our DFT code (13 atoms): 90 s on 16 vCPUs (Intel Xeon).", "LAK Fermi sheets at 0 K, with their orbits in a magnetic field, in our DFT code (13 atoms): 94 s on 16 vCPUs (Intel Xeon).", "HSE06 Fermi sheets at 295 K, with their orbits in a magnetic field, in our DFT code (13 atoms): 201 s on 16 vCPUs (Intel Xeon).", "HSE06 Fermi sheets at 0 K, with their orbits in a magnetic field, in our DFT code (13 atoms): 212 s on 16 vCPUs (AMD EPYC 9755).", "r²SCAN with spin–orbit coupling Fermi sheets at 295 K, with their orbits in a magnetic field, in our DFT code (13 atoms): 157 s on 16 vCPUs (Intel Xeon).", "r²SCAN with spin–orbit coupling Fermi sheets at 0 K, with their orbits in a magnetic field, in our DFT code (13 atoms): 269 s on 16 vCPUs (Intel Xeon)."]}